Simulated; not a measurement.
{"material": "amorphous Ti₀.₉B₀.₁O₁.₉₅ on 4H-SiC", "family": "amorphous insulators on GaN and silicon carbide", "design": {"channel": "4H-SiC", "host": "Ti", "guest": "B", "share": 0.1, "nitrogen": 0}, "what": "one periodic stack of amorphous Ti₀.₉B₀.₁O₁.₉₅ and 4H-SiC(0001), with two interfaces", "formula": "Ti31B4C120H24O80Si120", "method": "Quenched from the melt with the learned potential PET-MAD, and partly relaxed in r²SCAN with the channel's inner planes held. The barriers use this stack's line-up, HSE06 edges for the channel, and dielectric-dependent PBE0 edges for the vibrating glass. The channel is two mirrored halves, whose backs are capped with hydrogen and face each other across a gap.", "check_against_measurements": {"summary": "Barriers for holes were compared with 18 photoemission values from three groups, mostly of simple oxides on GaN. A change of insulator within one group's values was 0.63 eV off, against 1.03 eV for predicting no change, but among the metal oxides alone it was hardly better than predicting no change. Barriers for electrons failed the same check (1.6 eV off, no better than no change), and oxynitrides, the interface's own dipole and the other properties are unchecked.", "properties": {"barrier for holes": {"bar": "missed, with an error in a change of 0.63 eV, where 0.5 was allowed and predicting no change gives 1.03", "least_change_taken_as_resolved": "0.65 eV"}}, "failed": {"barrier for electrons": "an error in a change of 1.63 eV, against a bar of 0.50 and 1.60 for predicting no change"}}, "known_limit": "Against 12 measured cases on GaN and SiC, ten of this method's conduction edges were within about 0.8 eV, as often high as low. MgO's was about 3 eV too low, and that of an oxide of Al and Ti 1.5 eV too high. So a change in the barrier for electrons between insulators was no better than predicting none.", "caveats": ["By our own rule, a cell is partly crystallised if its cations' strongest Bragg peak is over half a perfect crystal's. Glassy ones have 0.15 to 0.4 of it, and some lie between.", "The hybrid's gaps of these glasses can miss those of real films by about 2 eV either way. Silica's is 9.9 eV against a measured 8.9 (Afanas'ev and Stesmans, 2000), and MgO's barriers on GaN are 2.3 eV for holes and 0.1 for electrons, against a measured 1.2 and 2.8 (Supardan and colleagues, 2019)."], "quench_ps": 14.1, "partly_crystallised": false, "strongest_bragg_peak_of_the_cations": 0.285, "barriers_ev": {"electrons": -0.201, "holes": 1.732}, "r2scan_gap_at_one_k_point_ev": 1.979, "largest_force_left_ev_angstrom": 0.603, "structure_from_learned_potential": {"lattice_angstrom": [[9.228, 5.328, 0.0], [-9.228, 5.328, 0.0], [0.0, 0.0, 45.132]], "sites_fractional": [["Si", 0.0036, 0.5023, 0.6063], ["Si", 0.165, 0.8308, 0.6075], ["Si", 0.0023, 0.9984, 0.6078], ["Si", 0.1682, 0.3377, 0.607], ["Si", 0.3364, 0.6723, 0.6059], ["Si", 0.3283, 0.1675, 0.607], ["Si", 0.5031, 0.5051, 0.6076], ["Si", 0.6661, 0.8322, 0.6064], ["Si", 0.5016, 0.0001, 0.6068], ["Si", 0.6587, 0.3325, 0.6106], ["Si", 0.8342, 0.6695, 0.6075], ["Si", 0.8344, 0.1717, 0.6069], ["C", 0.1683, 0.6687, 0.592], ["C", 0.3329, 0.0003, 0.5943], ["C", 0.1633, 0.1682, 0.5929], ["C", 0.3355, 0.5034, 0.5936], ["C", 0.5029, 0.8359, 0.592], ["C", 0.4979, 0.3349, 0.5941], ["C", 0.6689, 0.6683, 0.5925], ["C", 0.8345, 0.0015, 0.5945], ["C", 0.6656, 0.1705, 0.5941], ["C", 0.8306, 0.4984, 0.5955], ["C", 0.0006, 0.833, 0.5929], ["C", 0.0015, 0.3354, 0.5926], ["Si", 0.167, 0.6672, 0.551], ["Si", 0.333, 0.9998, 0.5519], ["Si", 0.1657, 0.1668, 0.5514], ["Si", 0.3337, 0.5003, 0.5516], ["Si", 0.5005, 0.8337, 0.5509], ["Si", 0.5, 0.3337, 0.552], ["Si", 0.6671, 0.6669, 0.5512], ["Si", 0.8337, 0.0003, 0.5519], ["Si", 0.6662, 0.168, 0.5519], ["Si", 0.832, 0.4991, 0.5524], ["Si", 0.0001, 0.8332, 0.5514], ["Si", 0.0004, 0.3336, 0.5512], ["C", 0.1667, 0.5, 0.5376], ["C", 0.3333, 0.8333, 0.5376], ["C", 0.1667, 1.0, 0.5376], ["C", 0.3333, 0.3333, 0.5376], ["C", 0.5, 0.6667, 0.5376], ["C", 0.5, 0.1667, 0.5376], ["C", 0.6667, 0.5, 0.5376], ["C", 0.8333, 0.8333, 0.5376], ["C", 0.6667, 1.0, 0.5376], ["C", 0.8333, 0.3333, 0.5376], ["C", 0.0, 0.6667, 0.5376], ["C", 0.0, 0.1667, 0.5376], ["Si", 0.1667, 0.5, 0.4956], ["Si", 0.3333, 0.8333, 0.4956], ["Si", 0.1667, 1.0, 0.4956], ["Si", 0.3333, 0.3333, 0.4956], ["Si", 0.5, 0.6667, 0.4956], ["Si", 0.5, 0.1667, 0.4956], ["Si", 0.6667, 0.5, 0.4956], ["Si", 0.8333, 0.8333, 0.4956], ["Si", 0.6667, 1.0, 0.4956], ["Si", 0.8333, 0.3333, 0.4956], ["Si", 0.0, 0.6667, 0.4956], ["Si", 0.0, 0.1667, 0.4956], ["C", 0.1667, 0.6667, 0.4816], ["C", 0.3333, 0.0, 0.4816], ["C", 0.1667, 0.1667, 0.4816], ["C", 0.3333, 0.5, 0.4816], ["C", 0.5, 0.8333, 0.4816], ["C", 0.5, 0.3333, 0.4816], ["C", 0.6667, 0.6667, 0.4816], ["C", 0.8333, 0.0, 0.4816], ["C", 0.6667, 0.1667, 0.4816], ["C", 0.8333, 0.5, 0.4816], ["C", 0.0, 0.8333, 0.4816], ["C", 0.0, 0.3333, 0.4816], ["Si", 0.1667, 0.6667, 0.4398], ["Si", 0.3333, 0.0, 0.4398], ["Si", 0.1667, 0.1667, 0.4398], ["Si", 0.3333, 0.5, 0.4398], ["Si", 0.5, 0.8333, 0.4398], ["Si", 0.5, 0.3333, 0.4398], ["Si", 0.6667, 0.6667, 0.4398], ["Si", 0.8333, 0.0, 0.4398], ["Si", 0.6667, 0.1667, 0.4398], ["Si", 0.8333, 0.5, 0.4398], ["Si", 0.0, 0.8333, 0.4398], ["Si", 0.0, 0.3333, 0.4398], ["C", 1.0, 0.5, 0.426], ["C", 0.1667, 0.8333, 0.426], ["C", 0.0, 0.0, 0.426], ["C", 0.1667, 0.3333, 0.426], ["C", 0.3333, 0.6667, 0.426], ["C", 0.3333, 0.1667, 0.426], ["C", 0.5, 0.5, 0.426], ["C", 0.6667, 0.8333, 0.426], ["C", 0.5, 1.0, 0.426], ["C", 0.6667, 0.3333, 0.426], ["C", 0.8333, 0.6667, 0.426], ["C", 0.8333, 0.1667, 0.426], ["Si", 1.0, 0.5, 0.384], ["Si", 0.1667, 0.8333, 0.384], ["Si", 0.0, 0.0, 0.384], ["Si", 0.1667, 0.3333, 0.384], ["Si", 0.3333, 0.6667, 0.384], ["Si", 0.3333, 0.1667, 0.384], ["Si", 0.5, 0.5, 0.384], ["Si", 0.6667, 0.8333, 0.384], ["Si", 0.5, 1.0, 0.384], ["Si", 0.6667, 0.3333, 0.384], ["Si", 0.8333, 0.6667, 0.384], ["Si", 0.8333, 0.1667, 0.384], ["C", 0.1667, 0.6667, 0.3701], ["C", 0.3333, 0.0, 0.3701], ["C", 0.1667, 0.1667, 0.3701], ["C", 0.3333, 0.5, 0.3701], ["C", 0.5, 0.8333, 0.3701], ["C", 0.5, 0.3333, 0.3701], ["C", 0.6667, 0.6667, 0.3701], ["C", 0.8333, 0.0, 0.3701], ["C", 0.6667, 0.1667, 0.3701], ["C", 0.8333, 0.5, 0.3701], ["C", 0.0, 0.8333, 0.3701], ["C", 0.0, 0.3333, 0.3701], ["H", 0.1667, 0.6667, 0.3464], ["H", 0.3333, 0.0, 0.3464], ["H", 0.1667, 0.1667, 0.3464], ["H", 0.3333, 0.5, 0.3464], ["H", 0.5, 0.8333, 0.3464], ["H", 0.5, 0.3333, 0.3464], ["H", 0.6667, 0.6667, 0.3464], ["H", 0.8333, 0.0, 0.3464], ["H", 0.6667, 0.1667, 0.3464], ["H", 0.8333, 0.5, 0.3464], ["H", 0.0, 0.8333, 0.3464], ["H", 0.0, 0.3333, 0.3464], ["Si", 0.9955, 0.5016, 0.0008], ["Si", 0.1641, 0.8345, 0.0008], ["Si", 0.9963, 0.999, 0.0007], ["Si", 0.1612, 0.3367, 0.9998], ["Si", 0.3266, 0.6663, 0.0002], ["Si", 0.333, 0.1693, 1.0], ["Si", 0.4924, 0.5004, 0.9994], ["Si", 0.6611, 0.8388, 0.9992], ["Si", 0.5002, 0.9997, 0.0], ["Si", 0.6631, 0.3385, 0.9999], ["Si", 0.8325, 0.6702, 0.9995], ["Si", 0.8335, 0.1727, 0.0004], ["C", 0.1628, 0.6682, 0.0143], ["C", 0.3327, 0.0012, 0.0132], ["C", 0.1642, 0.1686, 0.013], ["C", 0.3293, 0.5015, 0.0142], ["C", 0.4947, 0.8323, 0.0145], ["C", 0.4972, 0.3367, 0.0143], ["C", 0.6633, 0.6697, 0.0119], ["C", 0.8305, 0.0024, 0.0136], ["C", 0.6642, 0.1701, 0.0134], ["C", 0.8299, 0.5027, 0.0141], ["C", 0.9981, 0.8341, 0.0148], ["C", 0.9976, 0.3368, 0.0151], ["Si", 0.1661, 0.6669, 0.056], ["Si", 0.3334, 0.0001, 0.0555], ["Si", 0.1664, 0.1673, 0.0554], ["Si", 0.3328, 0.5003, 0.0558], ["Si", 0.4991, 0.8328, 0.0559], ["Si", 0.4996, 0.3341, 0.0558], ["Si", 0.666, 0.6672, 0.0549], ["Si", 0.8327, 0.0003, 0.0556], ["Si", 0.6663, 0.1675, 0.0555], ["Si", 0.8327, 0.5004, 0.0558], ["Si", 0.9996, 0.833, 0.0561], ["Si", 0.9997, 0.334, 0.0561], ["C", 0.1667, 0.5, 0.0696], ["C", 0.3333, 0.8333, 0.0696], ["C", 0.1667, 1.0, 0.0696], ["C", 0.3333, 0.3333, 0.0696], ["C", 0.5, 0.6667, 0.0696], ["C", 0.5, 0.1667, 0.0696], ["C", 0.6667, 0.5, 0.0696], ["C", 0.8333, 0.8333, 0.0696], ["C", 0.6667, 1.0, 0.0696], ["C", 0.8333, 0.3333, 0.0696], ["C", 0.0, 0.6667, 0.0696], ["C", 0.0, 0.1667, 0.0696], ["Si", 0.1667, 0.5, 0.1116], ["Si", 0.3333, 0.8333, 0.1116], ["Si", 0.1667, 1.0, 0.1116], ["Si", 0.3333, 0.3333, 0.1116], ["Si", 0.5, 0.6667, 0.1116], ["Si", 0.5, 0.1667, 0.1116], ["Si", 0.6667, 0.5, 0.1116], ["Si", 0.8333, 0.8333, 0.1116], ["Si", 0.6667, 1.0, 0.1116], ["Si", 0.8333, 0.3333, 0.1116], ["Si", 0.0, 0.6667, 0.1116], ["Si", 0.0, 0.1667, 0.1116], ["C", 0.1667, 0.6667, 0.1256], ["C", 0.3333, 0.0, 0.1256], ["C", 0.1667, 0.1667, 0.1256], ["C", 0.3333, 0.5, 0.1256], ["C", 0.5, 0.8333, 0.1256], ["C", 0.5, 0.3333, 0.1256], ["C", 0.6667, 0.6667, 0.1256], ["C", 0.8333, 0.0, 0.1256], ["C", 0.6667, 0.1667, 0.1256], ["C", 0.8333, 0.5, 0.1256], ["C", 0.0, 0.8333, 0.1256], ["C", 0.0, 0.3333, 0.1256], ["Si", 0.1667, 0.6667, 0.1674], ["Si", 0.3333, 0.0, 0.1674], ["Si", 0.1667, 0.1667, 0.1674], ["Si", 0.3333, 0.5, 0.1674], ["Si", 0.5, 0.8333, 0.1674], ["Si", 0.5, 0.3333, 0.1674], ["Si", 0.6667, 0.6667, 0.1674], ["Si", 0.8333, 0.0, 0.1674], ["Si", 0.6667, 0.1667, 0.1674], ["Si", 0.8333, 0.5, 0.1674], ["Si", 0.0, 0.8333, 0.1674], ["Si", 0.0, 0.3333, 0.1674], ["C", 1.0, 0.5, 0.1812], ["C", 0.1667, 0.8333, 0.1812], ["C", 0.0, 0.0, 0.1812], ["C", 0.1667, 0.3333, 0.1812], ["C", 0.3333, 0.6667, 0.1812], ["C", 0.3333, 0.1667, 0.1812], ["C", 0.5, 0.5, 0.1812], ["C", 0.6667, 0.8333, 0.1812], ["C", 0.5, 1.0, 0.1812], ["C", 0.6667, 0.3333, 0.1812], ["C", 0.8333, 0.6667, 0.1812], ["C", 0.8333, 0.1667, 0.1812], ["Si", 1.0, 0.5, 0.2232], ["Si", 0.1667, 0.8333, 0.2232], ["Si", 0.0, 0.0, 0.2232], ["Si", 0.1667, 0.3333, 0.2232], ["Si", 0.3333, 0.6667, 0.2232], ["Si", 0.3333, 0.1667, 0.2232], ["Si", 0.5, 0.5, 0.2232], ["Si", 0.6667, 0.8333, 0.2232], ["Si", 0.5, 1.0, 0.2232], ["Si", 0.6667, 0.3333, 0.2232], ["Si", 0.8333, 0.6667, 0.2232], ["Si", 0.8333, 0.1667, 0.2232], ["C", 0.1667, 0.6667, 0.2371], ["C", 0.3333, 0.0, 0.2371], ["C", 0.1667, 0.1667, 0.2371], ["C", 0.3333, 0.5, 0.2371], ["C", 0.5, 0.8333, 0.2371], ["C", 0.5, 0.3333, 0.2371], ["C", 0.6667, 0.6667, 0.2371], ["C", 0.8333, 0.0, 0.2371], ["C", 0.6667, 0.1667, 0.2371], ["C", 0.8333, 0.5, 0.2371], ["C", 0.0, 0.8333, 0.2371], ["C", 0.0, 0.3333, 0.2371], ["H", 0.1667, 0.6667, 0.2608], ["H", 0.3333, 0.0, 0.2608], ["H", 0.1667, 0.1667, 0.2608], ["H", 0.3333, 0.5, 0.2608], ["H", 0.5, 0.8333, 0.2608], ["H", 0.5, 0.3333, 0.2608], ["H", 0.6667, 0.6667, 0.2608], ["H", 0.8333, 0.0, 0.2608], ["H", 0.6667, 0.1667, 0.2608], ["H", 0.8333, 0.5, 0.2608], ["H", 0.0, 0.8333, 0.2608], ["H", 0.0, 0.3333, 0.2608], ["O", 0.8192, 0.0691, 0.8372], ["O", 0.0055, 0.1553, 0.6845], ["O", 0.1561, 0.989, 0.6925], ["O", 0.6572, 0.3518, 0.7978], ["O", 0.781, 0.2234, 0.7869], ["Ti", 0.6232, 0.4379, 0.7342], ["O", 0.8783, 0.3452, 0.7008], ["O", 0.3201, 0.6498, 0.8589], ["O", 0.5986, 0.5997, 0.8117], ["O", 0.3089, 0.6577, 0.9639], ["Ti", 0.002, 0.8125, 0.6741], ["O", 0.6896, 0.0046, 0.6885], ["Ti", 0.455, 0.8087, 0.8917], ["O", 0.6223, 0.4586, 0.6906], ["O", 0.5161, 0.9897, 0.9641], ["O", 0.224, 0.1626, 0.74], ["O", 0.9889, 0.5028, 0.9645], ["O", 0.1181, 0.1769, 0.8616], ["Ti", 0.702, 0.8891, 0.726], ["O", 0.5617, 0.1015, 0.812], ["O", 0.0939, 0.6868, 0.8519], ["O", 0.2264, 0.9848, 0.8255], ["O", 0.0332, 0.8974, 0.7664], ["O", 0.1929, 0.5002, 0.6845], ["O", 0.4701, 0.9582, 0.8602], ["Ti", 0.5104, 0.6504, 0.7764], ["O", 0.9925, 0.675, 0.9204], ["Ti", 0.0437, 0.0657, 0.7564], ["O", 0.4677, 0.4876, 0.9631], ["O", 0.4373, 0.6453, 0.9125], ["Ti", 0.9659, 0.4989, 0.7252], ["O", 0.9069, 0.6595, 0.8044], ["Ti", 0.8585, 0.1819, 0.6816], ["O", 0.0308, 0.5139, 0.6418], ["O", 0.0224, 0.4077, 0.7539], ["O", 0.5126, 0.9863, 0.6428], ["O", 0.4583, 0.2435, 0.8502], ["O", 0.1583, 0.8293, 0.9636], ["Ti", 0.0573, 0.7958, 0.829], ["O", 0.5245, 0.5276, 0.6435], ["O", 0.5143, 0.2482, 0.7437], ["O", 0.6486, 0.8594, 0.9633], ["Ti", 0.3569, 0.1225, 0.7235], ["O", 0.994, 0.9755, 0.965], ["B", 0.2203, 0.3986, 0.6726], ["Ti", 0.5605, 0.3985, 0.8762], ["O", 0.0169, 0.9862, 0.6438], ["O", 0.3184, 0.9517, 0.746], ["O", 0.846, 0.1903, 0.9647], ["O", 0.3066, 0.1662, 0.6422], ["Ti", 0.9875, 0.0686, 0.8331], ["O", 0.726, 0.4907, 0.8543], ["O", 0.5366, 0.5123, 0.7545], ["Ti", 0.3248, 0.5046, 0.9362], ["Ti", 0.1948, 0.6119, 0.8274], ["Ti", 0.1626, 0.6692, 0.9341], ["O", 0.6329, 0.3274, 0.647], ["O", 0.848, 0.3704, 0.9182], ["Ti", 0.9721, 0.3227, 0.9372], ["O", 0.5781, 0.7299, 0.6954], ["O", 0.3405, 0.573, 0.8082], ["O", 0.6525, 0.8156, 0.643], ["B", 0.5697, 0.3249, 0.6742], ["O", 0.4806, 0.2323, 0.906], ["O", 0.0302, 0.6621, 0.6906], ["O", 0.3803, 0.6595, 0.7514], ["O", 0.1405, 0.6841, 0.7404], ["O", 0.2881, 0.7947, 0.9098], ["O", 0.3442, 0.6929, 0.642], ["O", 0.657, 0.4892, 0.9152], ["O", 0.9976, 0.1968, 0.9138], ["Ti", 0.1678, 0.1415, 0.6703], ["O", 0.149, 0.8074, 0.6436], ["Ti", 0.3728, 0.8036, 0.7325], ["O", 0.9493, 0.89, 0.8389], ["O", 0.0943, 0.9834, 0.9111], ["Ti", 0.4087, 0.0687, 0.8389], ["Ti", 0.4783, 0.3171, 0.9381], ["O", 0.8377, 0.1918, 0.6423], ["Ti", 0.14, 0.1711, 0.9011], ["O", 0.1904, 0.7526, 0.7999], ["B", 0.6658, 0.229, 0.7984], ["Ti", 0.9747, 0.3095, 0.7874], ["Ti", 0.0208, 0.8522, 0.9406], ["Ti", 0.8142, 0.505, 0.9344], ["O", 0.3553, 0.8008, 0.6919], ["O", 0.5951, 0.8095, 0.8623], ["O", 0.8414, 0.7803, 0.6938], ["Ti", 0.6206, 0.9553, 0.834], ["O", 0.0441, 0.431, 0.8185], ["O", 0.8464, 0.6772, 0.9631], ["O", 0.5839, 0.9324, 0.9187], ["O", 0.5569, 0.8224, 0.8067], ["O", 0.1516, 0.3511, 0.9642], ["O", 0.8332, 0.6841, 0.6439], ["B", 0.5847, 0.9282, 0.9487], ["Ti", 0.475, 0.6323, 0.8406], ["O", 0.4713, 0.4957, 0.8652], ["O", 0.3099, 0.3334, 0.9178], ["Ti", 0.1479, 0.8139, 0.7655], ["O", 0.659, 0.3605, 0.9636], ["O", 0.8882, 0.0399, 0.7357], ["Ti", 0.7254, 0.5298, 0.8155], ["O", 0.8185, 0.512, 0.7409], ["O", 0.1743, 0.3424, 0.6433], ["O", 0.1494, 0.4991, 0.9203], ["O", 0.2792, 0.329, 0.687], ["O", 0.3512, 0.1761, 0.9642], ["Ti", 0.6634, 0.6568, 0.6706], ["O", 0.4696, 0.2017, 0.6883], ["Ti", 0.5277, 0.862, 0.668], ["O", 0.5613, 0.9318, 0.7374], ["O", 0.6809, 0.7864, 0.7582], ["O", 0.0315, 0.158, 0.7921], ["Ti", 0.1698, 0.6446, 0.6666]]}, "structure_after_r2scan": {"lattice_angstrom": [[9.228, 5.328, 0.0], [-9.228, 5.328, 0.0], [0.0, 0.0, 45.132]], "sites_fractional": [["Si", 0.0044, 0.5027, 0.607], ["Si", 0.166, 0.8315, 0.6069], ["Si", 0.0025, 0.998, 0.6076], ["Si", 0.1676, 0.3373, 0.6076], ["Si", 0.336, 0.6705, 0.6056], ["Si", 0.3294, 0.1669, 0.6079], ["Si", 0.503, 0.5014, 0.607], ["Si", 0.6658, 0.8293, 0.6066], ["Si", 0.5025, 0.9994, 0.6068], ["Si", 0.6619, 0.3314, 0.6092], ["Si", 0.8344, 0.6686, 0.6073], ["Si", 0.8334, 0.1689, 0.6064], ["C", 0.1685, 0.6682, 0.5921], ["C", 0.3339, 0.0005, 0.5945], ["C", 0.1647, 0.1685, 0.5935], ["C", 0.3354, 0.5015, 0.5938], ["C", 0.5029, 0.8345, 0.5922], ["C", 0.4985, 0.3324, 0.594], ["C", 0.6685, 0.6662, 0.5925], ["C", 0.8341, 0.9993, 0.5945], ["C", 0.6661, 0.1687, 0.5935], ["C", 0.8323, 0.4986, 0.5953], ["C", 0.0007, 0.8325, 0.5929], ["C", 0.0013, 0.3349, 0.5932], ["Si", 0.1669, 0.667, 0.551], ["Si", 0.3334, 1.0, 0.5519], ["Si", 0.166, 0.167, 0.5517], ["Si", 0.3336, 0.4999, 0.5516], ["Si", 0.5006, 0.8335, 0.551], ["Si", 0.4997, 0.3329, 0.5519], ["Si", 0.667, 0.6666, 0.5512], ["Si", 0.8335, 0.9996, 0.5519], ["Si", 0.6662, 0.1674, 0.5516], ["Si", 0.8327, 0.4994, 0.5522], ["Si", 1.0, 0.833, 0.5513], ["Si", 0.0005, 0.3337, 0.5515], ["C", 0.1667, 0.5, 0.5376], ["C", 0.3333, 0.8333, 0.5376], ["C", 0.1667, 1.0, 0.5376], ["C", 0.3333, 0.3333, 0.5376], ["C", 0.5, 0.6667, 0.5376], ["C", 0.5, 0.1667, 0.5376], ["C", 0.6667, 0.5, 0.5376], ["C", 0.8333, 0.8333, 0.5376], ["C", 0.6667, 1.0, 0.5376], ["C", 0.8333, 0.3333, 0.5376], ["C", 0.0, 0.6667, 0.5376], ["C", 0.0, 0.1667, 0.5376], ["Si", 0.1667, 0.5, 0.4956], ["Si", 0.3333, 0.8333, 0.4956], ["Si", 0.1667, 1.0, 0.4956], ["Si", 0.3333, 0.3333, 0.4956], ["Si", 0.5, 0.6667, 0.4956], ["Si", 0.5, 0.1667, 0.4956], ["Si", 0.6667, 0.5, 0.4956], ["Si", 0.8333, 0.8333, 0.4956], ["Si", 0.6667, 1.0, 0.4956], ["Si", 0.8333, 0.3333, 0.4956], ["Si", 0.0, 0.6667, 0.4956], ["Si", 0.0, 0.1667, 0.4956], ["C", 0.1667, 0.6667, 0.4816], ["C", 0.3333, 0.0, 0.4816], ["C", 0.1667, 0.1667, 0.4816], ["C", 0.3333, 0.5, 0.4816], ["C", 0.5, 0.8333, 0.4816], ["C", 0.5, 0.3333, 0.4816], ["C", 0.6667, 0.6667, 0.4816], ["C", 0.8333, 0.0, 0.4816], ["C", 0.6667, 0.1667, 0.4816], ["C", 0.8333, 0.5, 0.4816], ["C", 0.0, 0.8333, 0.4816], ["C", 0.0, 0.3333, 0.4816], ["Si", 0.1667, 0.6667, 0.4398], ["Si", 0.3333, 0.0, 0.4398], ["Si", 0.1667, 0.1667, 0.4398], ["Si", 0.3333, 0.5, 0.4398], ["Si", 0.5, 0.8333, 0.4398], ["Si", 0.5, 0.3333, 0.4398], ["Si", 0.6667, 0.6667, 0.4398], ["Si", 0.8333, 0.0, 0.4398], ["Si", 0.6667, 0.1667, 0.4398], ["Si", 0.8333, 0.5, 0.4398], ["Si", 0.0, 0.8333, 0.4398], ["Si", 0.0, 0.3333, 0.4398], ["C", 1.0, 0.5, 0.426], ["C", 0.1667, 0.8333, 0.426], ["C", 0.0, 0.0, 0.426], ["C", 0.1667, 0.3333, 0.426], ["C", 0.3333, 0.6667, 0.426], ["C", 0.3333, 0.1667, 0.426], ["C", 0.5, 0.5, 0.426], ["C", 0.6667, 0.8333, 0.426], ["C", 0.5, 1.0, 0.426], ["C", 0.6667, 0.3333, 0.426], ["C", 0.8333, 0.6667, 0.426], ["C", 0.8333, 0.1667, 0.426], ["Si", 1.0, 0.5, 0.384], ["Si", 0.1667, 0.8333, 0.384], ["Si", 0.0, 0.0, 0.384], ["Si", 0.1667, 0.3333, 0.384], ["Si", 0.3333, 0.6667, 0.384], ["Si", 0.3333, 0.1667, 0.384], ["Si", 0.5, 0.5, 0.384], ["Si", 0.6667, 0.8333, 0.384], ["Si", 0.5, 1.0, 0.384], ["Si", 0.6667, 0.3333, 0.384], ["Si", 0.8333, 0.6667, 0.384], ["Si", 0.8333, 0.1667, 0.384], ["C", 0.1667, 0.6667, 0.3701], ["C", 0.3333, 0.0, 0.3701], ["C", 0.1667, 0.1667, 0.3701], ["C", 0.3333, 0.5, 0.3701], ["C", 0.5, 0.8333, 0.3701], ["C", 0.5, 0.3333, 0.3701], ["C", 0.6667, 0.6667, 0.3701], ["C", 0.8333, 0.0, 0.3701], ["C", 0.6667, 0.1667, 0.3701], ["C", 0.8333, 0.5, 0.3701], ["C", 0.0, 0.8333, 0.3701], ["C", 0.0, 0.3333, 0.3701], ["H", 0.1667, 0.6667, 0.3464], ["H", 0.3333, 0.0, 0.3464], ["H", 0.1667, 0.1667, 0.3464], ["H", 0.3333, 0.5, 0.3464], ["H", 0.5, 0.8333, 0.3464], ["H", 0.5, 0.3333, 0.3464], ["H", 0.6667, 0.6667, 0.3464], ["H", 0.8333, 0.0, 0.3464], ["H", 0.6667, 0.1667, 0.3464], ["H", 0.8333, 0.5, 0.3464], ["H", 0.0, 0.8333, 0.3464], ["H", 0.0, 0.3333, 0.3464], ["Si", 0.9975, 0.4986, 0.0007], ["Si", 0.1668, 0.8322, 0.0007], ["Si", 0.9985, 0.9959, 0.0004], ["Si", 0.1631, 0.3334, 0.0001], ["Si", 0.3292, 0.664, 0.0001], ["Si", 0.3357, 0.1669, 0.9998], ["Si", 0.4949, 0.4975, 0.9996], ["Si", 0.6635, 0.8359, 0.9996], ["Si", 0.5028, 0.9972, 0.9995], ["Si", 0.6654, 0.3357, 0.0002], ["Si", 0.8343, 0.6672, 0.9995], ["Si", 0.8358, 0.1694, 0.0002], ["C", 0.1649, 0.6658, 0.014], ["C", 0.3351, 0.999, 0.0129], ["C", 0.1663, 0.1659, 0.0128], ["C", 0.3312, 0.4992, 0.0141], ["C", 0.4966, 0.8302, 0.0144], ["C", 0.4994, 0.3343, 0.0143], ["C", 0.6653, 0.6673, 0.0118], ["C", 0.8328, 0.9999, 0.0135], ["C", 0.6663, 0.1676, 0.013], ["C", 0.832, 0.5004, 0.014], ["C", 0.0002, 0.8315, 0.0146], ["C", 0.9993, 0.3341, 0.0149], ["Si", 0.1663, 0.6664, 0.0559], ["Si", 0.3338, 0.9997, 0.0554], ["Si", 0.1666, 0.1666, 0.0553], ["Si", 0.333, 0.4999, 0.0557], ["Si", 0.4991, 0.8324, 0.0558], ["Si", 0.4999, 0.3336, 0.0558], ["Si", 0.6663, 0.6667, 0.055], ["Si", 0.8332, 1.0, 0.0555], ["Si", 0.6665, 0.1669, 0.0554], ["Si", 0.833, 0.5001, 0.0558], ["Si", 0.9999, 0.8326, 0.056], ["Si", 0.9999, 0.3335, 0.0561], ["C", 0.1667, 0.5, 0.0696], ["C", 0.3333, 0.8333, 0.0696], ["C", 0.1667, 1.0, 0.0696], ["C", 0.3333, 0.3333, 0.0696], ["C", 0.5, 0.6667, 0.0696], ["C", 0.5, 0.1667, 0.0696], ["C", 0.6667, 0.5, 0.0696], ["C", 0.8333, 0.8333, 0.0696], ["C", 0.6667, 1.0, 0.0696], ["C", 0.8333, 0.3333, 0.0696], ["C", 0.0, 0.6667, 0.0696], ["C", 0.0, 0.1667, 0.0696], ["Si", 0.1667, 0.5, 0.1116], ["Si", 0.3333, 0.8333, 0.1116], ["Si", 0.1667, 1.0, 0.1116], ["Si", 0.3333, 0.3333, 0.1116], ["Si", 0.5, 0.6667, 0.1116], ["Si", 0.5, 0.1667, 0.1116], ["Si", 0.6667, 0.5, 0.1116], ["Si", 0.8333, 0.8333, 0.1116], ["Si", 0.6667, 1.0, 0.1116], ["Si", 0.8333, 0.3333, 0.1116], ["Si", 0.0, 0.6667, 0.1116], ["Si", 0.0, 0.1667, 0.1116], ["C", 0.1667, 0.6667, 0.1256], ["C", 0.3333, 0.0, 0.1256], ["C", 0.1667, 0.1667, 0.1256], ["C", 0.3333, 0.5, 0.1256], ["C", 0.5, 0.8333, 0.1256], ["C", 0.5, 0.3333, 0.1256], ["C", 0.6667, 0.6667, 0.1256], ["C", 0.8333, 0.0, 0.1256], ["C", 0.6667, 0.1667, 0.1256], ["C", 0.8333, 0.5, 0.1256], ["C", 0.0, 0.8333, 0.1256], ["C", 0.0, 0.3333, 0.1256], ["Si", 0.1667, 0.6667, 0.1674], ["Si", 0.3333, 0.0, 0.1674], ["Si", 0.1667, 0.1667, 0.1674], ["Si", 0.3333, 0.5, 0.1674], ["Si", 0.5, 0.8333, 0.1674], ["Si", 0.5, 0.3333, 0.1674], ["Si", 0.6667, 0.6667, 0.1674], ["Si", 0.8333, 0.0, 0.1674], ["Si", 0.6667, 0.1667, 0.1674], ["Si", 0.8333, 0.5, 0.1674], ["Si", 0.0, 0.8333, 0.1674], ["Si", 0.0, 0.3333, 0.1674], ["C", 1.0, 0.5, 0.1812], ["C", 0.1667, 0.8333, 0.1812], ["C", 0.0, 0.0, 0.1812], ["C", 0.1667, 0.3333, 0.1812], ["C", 0.3333, 0.6667, 0.1812], ["C", 0.3333, 0.1667, 0.1812], ["C", 0.5, 0.5, 0.1812], ["C", 0.6667, 0.8333, 0.1812], ["C", 0.5, 1.0, 0.1812], ["C", 0.6667, 0.3333, 0.1812], ["C", 0.8333, 0.6667, 0.1812], ["C", 0.8333, 0.1667, 0.1812], ["Si", 1.0, 0.5, 0.2232], ["Si", 0.1667, 0.8333, 0.2232], ["Si", 0.0, 0.0, 0.2232], ["Si", 0.1667, 0.3333, 0.2232], ["Si", 0.3333, 0.6667, 0.2232], ["Si", 0.3333, 0.1667, 0.2232], ["Si", 0.5, 0.5, 0.2232], ["Si", 0.6667, 0.8333, 0.2232], ["Si", 0.5, 1.0, 0.2232], ["Si", 0.6667, 0.3333, 0.2232], ["Si", 0.8333, 0.6667, 0.2232], ["Si", 0.8333, 0.1667, 0.2232], ["C", 0.1667, 0.6667, 0.2371], ["C", 0.3333, 0.0, 0.2371], ["C", 0.1667, 0.1667, 0.2371], ["C", 0.3333, 0.5, 0.2371], ["C", 0.5, 0.8333, 0.2371], ["C", 0.5, 0.3333, 0.2371], ["C", 0.6667, 0.6667, 0.2371], ["C", 0.8333, 0.0, 0.2371], ["C", 0.6667, 0.1667, 0.2371], ["C", 0.8333, 0.5, 0.2371], ["C", 0.0, 0.8333, 0.2371], ["C", 0.0, 0.3333, 0.2371], ["H", 0.1667, 0.6667, 0.2608], ["H", 0.3333, 0.0, 0.2608], ["H", 0.1667, 0.1667, 0.2608], ["H", 0.3333, 0.5, 0.2608], ["H", 0.5, 0.8333, 0.2608], ["H", 0.5, 0.3333, 0.2608], ["H", 0.6667, 0.6667, 0.2608], ["H", 0.8333, 0.0, 0.2608], ["H", 0.6667, 0.1667, 0.2608], ["H", 0.8333, 0.5, 0.2608], ["H", 0.0, 0.8333, 0.2608], ["H", 0.0, 0.3333, 0.2608], ["O", 0.8575, 0.0396, 0.8364], ["O", 0.9983, 0.1472, 0.6847], ["O", 0.1364, 0.9823, 0.6932], ["O", 0.7173, 0.32, 0.7999], ["O", 0.8244, 0.1829, 0.7838], ["Ti", 0.7048, 0.4266, 0.7318], ["O", 0.8704, 0.3216, 0.7014], ["O", 0.348, 0.6227, 0.856], ["O", 0.6161, 0.5497, 0.8113], ["O", 0.3144, 0.6534, 0.9635], ["Ti", 0.0011, 0.8162, 0.6734], ["O", 0.6881, 0.9805, 0.692], ["Ti", 0.4692, 0.7896, 0.8914], ["O", 0.6566, 0.4616, 0.6898], ["O", 0.5202, 0.9852, 0.9634], ["O", 0.2786, 0.155, 0.7418], ["O", 0.9923, 0.4966, 0.9641], ["O", 0.1504, 0.1622, 0.8615], ["Ti", 0.7476, 0.8655, 0.7249], ["O", 0.6094, 0.0676, 0.8107], ["O", 0.1366, 0.6725, 0.8458], ["O", 0.2744, 0.9686, 0.8203], ["O", 0.0831, 0.8655, 0.7645], ["O", 0.1785, 0.4936, 0.6874], ["O", 0.498, 0.9272, 0.8576], ["Ti", 0.5684, 0.6213, 0.7761], ["O", 0.0002, 0.6675, 0.9203], ["Ti", 0.0933, 0.0351, 0.7553], ["O", 0.472, 0.4819, 0.9632], ["O", 0.4465, 0.6282, 0.912], ["Ti", 0.0211, 0.4581, 0.7237], ["O", 0.9313, 0.6303, 0.804], ["Ti", 0.8442, 0.1601, 0.6809], ["O", 0.0334, 0.5219, 0.6426], ["O", 0.0646, 0.3543, 0.7491], ["O", 0.5146, 0.987, 0.6429], ["O", 0.5076, 0.2176, 0.8494], ["O", 0.163, 0.8245, 0.9633], ["Ti", 0.0997, 0.7772, 0.8219], ["O", 0.5243, 0.5148, 0.6432], ["O", 0.5906, 0.236, 0.7441], ["O", 0.6517, 0.8537, 0.9636], ["Ti", 0.4211, 0.125, 0.7266], ["O", 0.9979, 0.9707, 0.9646], ["B", 0.2094, 0.3952, 0.6738], ["Ti", 0.5865, 0.3749, 0.8763], ["O", 0.0181, 0.9864, 0.6437], ["O", 0.3609, 0.9434, 0.7421], ["O", 0.8509, 0.1833, 0.9643], ["O", 0.3092, 0.1665, 0.6435], ["Ti", 0.0302, 0.0465, 0.8325], ["O", 0.7589, 0.4729, 0.8554], ["O", 0.6325, 0.4969, 0.7564], ["Ti", 0.3283, 0.4935, 0.9368], ["Ti", 0.2339, 0.5896, 0.8226], ["Ti", 0.1719, 0.6641, 0.9336], ["O", 0.6438, 0.3244, 0.6457], ["O", 0.8558, 0.3619, 0.9178], ["Ti", 0.9789, 0.3122, 0.9369], ["O", 0.5437, 0.6861, 0.6945], ["O", 0.3819, 0.5634, 0.8054], ["O", 0.6498, 0.8061, 0.6432], ["B", 0.5944, 0.3275, 0.6736], ["O", 0.4841, 0.2204, 0.9062], ["O", 0.0457, 0.6861, 0.6909], ["O", 0.4199, 0.5605, 0.7483], ["O", 0.2032, 0.6445, 0.7357], ["O", 0.2993, 0.7767, 0.9072], ["O", 0.3422, 0.6894, 0.6418], ["O", 0.6675, 0.4776, 0.9147], ["O", 0.0078, 0.1912, 0.9121], ["Ti", 0.1674, 0.1412, 0.6711], ["O", 0.1523, 0.8131, 0.6435], ["Ti", 0.4131, 0.6919, 0.7244], ["O", 0.999, 0.8708, 0.8368], ["O", 0.1013, 0.9745, 0.9114], ["Ti", 0.4519, 0.0452, 0.8356], ["Ti", 0.4859, 0.3116, 0.9381], ["O", 0.8287, 0.1779, 0.642], ["Ti", 0.1516, 0.1617, 0.9017], ["O", 0.2311, 0.7279, 0.7938], ["B", 0.7166, 0.1943, 0.7978], ["Ti", 0.0175, 0.2708, 0.7851], ["Ti", 0.0221, 0.8436, 0.941], ["Ti", 0.8248, 0.4968, 0.935], ["O", 0.3653, 0.7924, 0.6908], ["O", 0.6212, 0.781, 0.8632], ["O", 0.8253, 0.7828, 0.6942], ["Ti", 0.6603, 0.9233, 0.8339], ["O", 0.0849, 0.4029, 0.8137], ["O", 0.8504, 0.6707, 0.9629], ["O", 0.5883, 0.92, 0.9184], ["O", 0.6134, 0.7912, 0.8065], ["O", 0.1547, 0.3451, 0.9641], ["O", 0.8331, 0.6829, 0.644], ["B", 0.588, 0.9212, 0.9487], ["Ti", 0.5059, 0.6079, 0.8404], ["O", 0.4904, 0.4631, 0.8645], ["O", 0.3153, 0.3248, 0.9187], ["Ti", 0.206, 0.7901, 0.7577], ["O", 0.664, 0.3553, 0.9636], ["O", 0.931, 0.0112, 0.7372], ["Ti", 0.757, 0.4942, 0.8161], ["O", 0.8977, 0.5066, 0.7417], ["O", 0.1697, 0.3459, 0.6442], ["O", 0.1552, 0.4913, 0.9204], ["O", 0.271, 0.328, 0.6881], ["O", 0.3569, 0.173, 0.964], ["Ti", 0.657, 0.641, 0.67], ["O", 0.4976, 0.2065, 0.6891], ["Ti", 0.5257, 0.8587, 0.6673], ["O", 0.5628, 0.8444, 0.7398], ["O", 0.7322, 0.7593, 0.756], ["O", 0.0775, 0.1251, 0.7914], ["Ti", 0.1739, 0.6612, 0.6666]]}, "definitions": "The barrier for holes is the channel's valence edge less the insulator's, and that for electrons is the insulator's conduction edge less the channel's. By our own rule, the glass's valence edge passes over one filled level for every 20 anions, which in oxides usually puts it 0.2 to 0.7 eV under the highest, and with nitrogen can put it further. Its conduction edge passes over up to as many empty levels that are spread over fewer than ten atoms.", "run_times": ["r²SCAN and HSE06 on the channel's crystal (8 atoms): 8 s on 16 vCPUs (Intel Xeon).", "melt, quench and vibrations of the glass with PET-MAD, 6 runs (106 atoms): 2,119 to 2,227 s each on 4 vCPUs (AMD EPYC).", "r²SCAN relaxation of the glass in the DFT code, 6 runs (106 atoms): 169 to 763 s each on 16 vCPUs (AMD EPYC, Intel Xeon).", "levels of the glass in the DFT code, once with HSE06 and twice with dielectric-dependent PBE0, 6 runs (106 atoms): 281 to 658 s each on 16 vCPUs (AMD EPYC, Intel Xeon).", "melt and quench of the insulator on the channel with PET-MAD, 10 runs (283 atoms): 676 to 2,225 s each on 16 vCPUs (AMD EPYC, Intel Xeon).", "r²SCAN relaxation of the stack in the DFT code, 10 runs (379 atoms): 234 to 877 s each on 16 vCPUs (AMD EPYC, Intel Xeon)."]}